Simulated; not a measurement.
{"formula": "Hf4CoRu3", "space_group": "Pmmm", "property": "orbital make-up of the electronic states", "method": {"name": "r²SCAN, with Löwdin's projections of the states", "program": "our DFT code", "known_error": "In our tests on 61 crystals, our DFT code and VASP agreed within 0.05 eV on a centre and 1 point on a share nine times in ten, but another choice of orbitals often changes a share by 10 to 60% of itself, and typically moves a centre by 0.1 eV, or by 0.3 for an early metal's d and 0.7 for a metal's p."}, "notes": ["Our DFT code projects the states on free atoms' orbitals, made orthogonal by Löwdin's method, and our own script averages over energy, so counts and shares are approximate.", "A shell's centre is the mean energy of the middle 80% of its filled states, over all its element's atoms, and its marks are the means around their 10% and 90% points. Its count includes its share of the bonds, so a formally empty shell has one too.", "Energies are from the Fermi level, and states are counted down to −12 eV, or −17 for Hf 5d. A shell may have gaps between its marks, so its centre is a mean and needn't be a level. Weight in a distant band can pull a mark far out, and the centre too.", "Densities of states are of both spins, and are converged to about 5%, except beside narrow peaks and in dips. Those at the Fermi level are averaged over about 0.1 eV, so beside a steep edge they take in its tail.", "The rest of the states lies in shells that aren't named, such as most elements' outer s, or in no orbital, as between the atoms. Most metals' empty p shells aren't projected on, so their neighbours' counts and shares take in part of that weight.", "These states are calculated without spin–orbit coupling, which would split Hf 5d.", "The remaining notes are on the crystal's structure and ground state.", "r²SCAN puts the magnetic metals Cr, Fe and Co too low in energy beside many of their compounds, so one that has been made can seem unstable, most of all where that element is among its competing phases.", "r²SCAN can give a metal moments that are too large, or that the real one lacks, and can choose the wrong order."], "structure": {"cell": {"a": 3.208, "b": 4.553, "c": 9.118}, "sites": [["Hf", "1a", 0, 0, 0], ["Hf", "1c", 0, 0, 0.5], ["Hf", "2r", 0, 0.5, 0.247], ["Co", "1f", 0.5, 0.5, 0], ["Ru", "1h", 0.5, 0.5, 0.5], ["Ru", "2s", 0.5, 0, 0.2494]], "relaxed_in": "r²SCAN", "starting_structure": "a calculated one from the Alexandria database"}, "values": {"filled_shells": {"Hf 5d": {"electrons_per_atom": 2.9, "centre_eV": -2.83, "lower_mark_eV": -4.6, "upper_mark_eV": -0.9}, "Co 3d": {"electrons_per_atom": 7.8, "centre_eV": -2.35, "lower_mark_eV": -3.9, "upper_mark_eV": -1.2}, "Ru 4d": {"electrons_per_atom": 7.4, "centre_eV": -2.79, "lower_mark_eV": -4.4, "upper_mark_eV": -1.5}}, "states_at_the_fermi_level_per_eV_per_atom": 0.36, "mean_states_per_eV_per_atom_in_ranges_from_the_fermi_level": {"−1.5 to 0 eV": 0.59, "−0.3 to 0 eV": 0.4, "0 to 0.3 eV": 0.33, "0 to 1.5 eV": 0.65}, "shares_at_the_fermi_level_percent": {"Hf 5d": 49, "Ru 4d": 18, "Co 3d": 10, "the rest": 23}, "states_at_the_fermi_level_per_eV_per_atom_of_its_element": {"Hf 5d": 0.36, "Co 3d": 0.3, "Ru 4d": 0.17}}, "ground_state": {"method": "r²SCAN", "program": "our DFT code", "energy_above_hull_meV_per_atom": 22, "magnetic_order": "ferromagnetic"}, "notes_on_the_results": {"notes": ["Within 1.5 eV of the Fermi level the density of states, per eV and atom and averaged over about 0.1 eV, is highest (1.43) at the lower end of that range. Within 1.5 eV of the Fermi level it is lowest (0.29) at −0.65 eV."]}, "run_times": {"this_property": ["Our DFT code, r²SCAN single point with density of states (8 atoms, 352 k-points, 2,400-point k-mesh for the density of states, spin-polarised): 83 s on 16 vCPUs (AMD EPYC)."]}}